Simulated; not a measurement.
{"formula": "Cd12Ge17B8O58", "space_group": "P-4", "property": "the gap in a hybrid made for molecules, with unscreened exchange at long range", "method": {"name": "a long-range corrected hybrid, starting from the crystal as relaxed in r²SCAN", "program": "dft", "settings": {"hybrid": "CAM-B3LYP"}, "run_in": "CAM-B3LYP", "as_run": ["The DFT code calculated the crystal as relaxed in r²SCAN, with no atom moved, in CAM-B3LYP, which has 19% exact exchange at short range and 65% at long range, with parameters fitted to molecules."], "in_general": "CAM-B3LYP (Yanai et al., 2004) and LC-ωPBE (Vydrov and Scuseria, 2006) lack a crystal's screening. Spin–orbit coupling and zero-point motion are left out. Allowing for those, in our tests CAM-B3LYP's gaps were 1 to 3 eV too wide in semiconductors and main-group oxides, and LC-ωPBE's 4 to 5, reaching 5 and 7 with partly filled d shells. CAM-B3LYP was within about 1 eV in alkali halides and alkaline-earth fluorides. The DFT code gives the levels and the moments. Our own scripts find the band edges, taking levels between the k-mesh's points from a like hybrid of shorter range."}, "notes": ["The DFT code calculated the crystal as relaxed in r²SCAN, with no atom moved, in CAM-B3LYP, which has 19% exact exchange at short range and 65% at long range, with parameters fitted to molecules."], "structure": {"cell": {"a": 14.967, "c": 4.707}, "sites": [["Cd", "4h", 0.0108, 0.3244, 0.4862], ["Cd", "4h", 0.1067, 0.8536, 0.4889], ["Cd", "4h", 0.2459, 0.6387, 0.4981], ["Ge", "1a", 0, 0, 0], ["Ge", "4h", 0.1042, 0.514, 0.9999], ["Ge", "4h", 0.1916, 0.2832, 0.0001], ["Ge", "4h", 0.2166, 0.4228, 0.4982], ["Ge", "4h", 0.3553, 0.463, 0.9926], ["B", "4h", 0.0272, 0.185, 0.9605], ["B", "4h", 0.1185, 0.708, 0.9735], ["O", "2g", 0, 0.5, 0.1769], ["O", "4h", 0.0219, 0.0952, 0.7983], ["O", "4h", 0.0343, 0.1784, 0.2562], ["O", "4h", 0.0506, 0.7666, 0.848], ["O", "4h", 0.1019, 0.6183, 0.8302], ["O", "4h", 0.1066, 0.2278, 0.8145], ["O", "4h", 0.1128, 0.433, 0.731], ["O", "4h", 0.1216, 0.7068, 0.273], ["O", "4h", 0.1429, 0.3493, 0.2668], ["O", "4h", 0.1859, 0.52, 0.2682], ["O", "4h", 0.2053, 0.7382, 0.835], ["O", "4h", 0.2568, 0.3291, 0.7271], ["O", "4h", 0.2813, 0.5033, 0.7277], ["O", "4h", 0.3127, 0.3943, 0.2622], ["O", "4h", 0.3993, 0.5585, 0.1639]], "relaxed_in": "r²SCAN", "starting_structure": "a measured one from the Crystallography Open Database"}, "values": {"band_gap_by_CAM-B3LYP_in_eV": 6.92}, "notes_on_the_results": {"notes": ["Band gap (CAM-B3LYP): 6.92 eV, indirect, from Z to Γ. The least direct gap is 7.14 eV, at Γ. r²SCAN's own gap is 2.70 eV, from R to Γ, and its least direct gap is 2.89 eV."]}, "run_times": {"this_calculation": ["CAM-B3LYP single point (95 atoms, 4 k-points): 6.3 min on 32 vCPUs (AMD EPYC).", "The DFT code, double-range-separated hybrid single point with band energies (95 atoms, 4 k-points, bands at 4 k-points): 12 min on 32 vCPUs (AMD EPYC).", "Together these used 9.9 vCPU-hours."]}}